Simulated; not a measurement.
{"material": "amorphous Zn₇₃Hf₁₉In₈ oxide", "nominal_atomic_percent": {"Hf": 8.52, "In": 3.59, "O": 55.16, "Zn": 32.74}, "how_its_cells_were_made": "The learned potential PET-MAD-S 1.6 cooled 6 melts of about 99 atoms (starting temperature 3600 to 4300 K) at 83 to 240 K/ps, with its pressure corrected to DFT's, to 45% of their starting temperature, and then to 300 K in a few ps. VASP, in r²SCAN+rVV10 without spin, then relaxed each glass's atoms and volume at 0 K. Springs kept the hot anions from pairing. So fast a quench leaves more disorder than a real glass has, and the composition may really crystallise or unmix.", "cell": "Number 4 of 6. One cell's values scatter about the glass's.", "atoms_in_the_cell": {"Hf": 8, "In": 4, "O": 54, "Zn": 32}, "structure": {"method": "A learned potential's quench, last relaxed in r²SCAN+rVV10 by our DFT code.", "cubic_cell_side_angstrom": 10.59, "positions_angstrom": {"Hf": [[2.06, 2.85, 6.96], [0.94, 7.69, 7.1], [0.71, 4.52, 4.6], [5.2, 9.87, 5.7], [4.66, 3.77, 8.91], [2.14, 10.39, 4.5], [9.74, 1.69, 2.71], [5.98, 7.28, 3.33]], "In": [[7.84, 8.05, 6.72], [2.82, 7.19, 4.13], [7.44, 3.82, 3.4], [4.52, 8.58, 8.63]], "O": [[1.67, 1.03, 6.11], [1.21, 1.8, 8.58], [3.03, 0.49, 2.63], [6.0, 10.19, 9.43], [3.35, 9.45, 10.46], [1.29, 5.98, 3.21], [8.52, 6.03, 0.11], [6.9, 5.68, 2.41], [4.21, 7.58, 2.34], [9.33, 4.7, 4.15], [4.2, 0.93, 4.85], [2.81, 7.44, 8.08], [8.8, 0.87, 9.96], [4.62, 5.99, 4.42], [3.52, 8.95, 5.06], [6.36, 0.8, 6.52], [6.99, 8.23, 1.63], [8.64, 9.5, 5.53], [0.93, 9.09, 5.69], [7.13, 6.77, 5.06], [5.8, 8.38, 6.93], [9.59, 6.78, 6.53], [3.92, 10.3, 7.56], [0.55, 1.32, 1.11], [1.86, 6.28, 5.82], [10.55, 8.51, 0.46], [6.16, 2.52, 9.34], [0.37, 3.91, 6.52], [8.44, 3.0, 1.5], [5.12, 5.21, 7.58], [0.17, 0.34, 3.96], [5.43, 3.13, 2.99], [4.1, 2.49, 7.37], [2.98, 3.79, 2.21], [9.08, 1.08, 7.18], [4.95, 4.84, 0.1], [1.81, 8.77, 3.06], [8.27, 1.95, 4.03], [3.64, 2.26, 10.38], [0.22, 6.47, 8.69], [6.1, 9.27, 3.97], [0.61, 2.96, 3.39], [8.19, 8.57, 8.79], [9.05, 3.83, 8.83], [2.17, 6.65, 0.4], [6.63, 3.6, 5.47], [0.71, 4.1, 0.21], [5.51, 7.3, 9.98], [0.84, 9.25, 8.43], [2.64, 4.34, 8.41], [5.9, 0.8, 1.43], [2.66, 3.72, 5.19], [9.51, 7.61, 3.18], [8.85, 10.48, 2.14]], "Zn": [[6.03, 5.4, 5.92], [1.69, 8.4, 9.99], [1.66, 5.03, 1.59], [9.81, 2.1, 8.66], [7.31, 1.84, 0.23], [2.02, 2.09, 2.33], [7.89, 1.87, 5.89], [5.35, 1.03, 8.19], [4.52, 0.48, 0.03], [4.86, 1.23, 3.04], [0.58, 7.65, 2.12], [6.63, 5.77, 0.15], [1.53, 5.4, 9.56], [6.86, 8.68, 10.34], [6.99, 10.08, 2.37], [8.0, 10.55, 8.44], [4.59, 3.3, 1.23], [5.15, 2.4, 5.73], [10.23, 0.02, 6.06], [8.47, 6.88, 1.82], [2.04, 0.05, 7.89], [9.78, 5.07, 7.63], [9.32, 4.15, 0.12], [10.0, 10.36, 0.45], [3.18, 9.26, 1.78], [9.04, 6.49, 4.67], [9.42, 9.45, 3.78], [1.63, 2.36, 10.37], [3.33, 5.82, 7.1], [3.98, 4.2, 3.86], [9.51, 7.48, 9.71], [4.08, 6.69, 0.56]]}}, "density": {"method": "The volume that VASP's r²SCAN+rVV10 gave after the learned potential's quench.", "known_error": "It was 4% from the measured density (root mean square) in 45 oxide glasses and dense films.", "g_per_cm3": 6.77}, "thermal_conductivity": {"method": "Calculated by the harmonic theory of Allen and Feldman, in r²SCAN+rVV10 without spin, by our plane-wave PAW DFT code. That relaxed the cell's atoms again at its volume, to 0.003 eV/Å, and found its force constants by perturbation theory, at 500 eV and Γ. They were interpolated to 4×4×4 wavevectors, with the long-ranged forces of the Born charges. A mode's diffusivity sums its couplings to the others by the heat flux, and we gave that sum's delta function a Gaussian's standard deviation of 0.97 meV, which is four spacings of the lower half of the modes. The modes have Bose–Einstein statistics, and the structure is frozen at every temperature. Anharmonicity, the long free paths of sound waves, any electrons' heat and a film's interfaces are left out.", "known_error": "It usually reads low, and it failed its check on films. For about 55 bulk oxide glasses at room temperature, it gave a median 0.8 of the measured value, and 0.65 to 1.1 for eight in ten. About a quarter of those were measured as diffusivities, which we multiplied by our own heat capacities. For 19 oxide and nitride films the median was 0.8 too, but that range was 0.5 to 1.6, and it predicted the changes between one laboratory's films no better than assuming none. In–Zn and In–Ga–Zn oxides read 0.45 to 0.75, and no oxide of Hf or Zr could be checked. Other temperatures are nearly unchecked, and the cold values can be much lower still, as Si₃N₄'s was at 100 K.", "at_300_k_w_per_m_k": 0.772, "along_x_y_and_z_at_300_k_w_per_m_k": [0.772, 0.77, 0.774], "by_temperature_w_per_m_k": {"100 K": 0.435, "150 K": 0.569, "200 K": 0.663, "250 K": 0.727, "300 K": 0.772, "400 K": 0.826, "500 K": 0.855, "600 K": 0.872}}, "dielectric_response": {"method": "Perturbation theory in r²SCAN+rVV10 by our DFT code, on a shifted 2×2×2 mesh, with the ions' part from the harmonic modes at Γ. One soft mode can dominate that part in a cell.", "known_error": "These weren't themselves checked against measurements. In 356 oxide cells both constants were a median 2% above those of a method in VASP, whose static constant erred by about 25% against measured oxides. That one was 1.6 to 1.8 times too high for five of nine films with much La or Zr, and only 0.4 to 0.6 of the four highest measured constants, those of Nb₂O₅, SrTa₂O₆, LaLuO₃ and a bismuth borate.", "electronic_dielectric_constant": 4.27, "static_dielectric_constant": 14.6, "mean_born_charges_e": {"Hf": 4.98, "In": 3.3, "O": -2.24, "Zn": 2.12}}, "notes_on_the_results": {"remarks": ["1 of the 6 melts showed Bragg peaks at first, and ended amorphous only when cooled again, faster."]}, "run_times": ["r²SCAN+rVV10 relaxation, perturbation theory with a field and Allen–Feldman sums in our DFT code (98 atoms): 673 s on 16 vCPUs (AMD EPYC)."]}